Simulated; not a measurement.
{"formula": "La5Y3As8", "space_group": "R-3m", "property": "band gap", "method": {"name": "HSE06, without phonons or spin–orbit coupling", "program": "dft", "known_error": "In our tests HSE06 closed several narrow gaps, of up to 0.3 eV, and an optical one of 0.75 eV. A zero can also be false where the real crystal has a lower symmetry."}, "caution": "The crystal's structure or ground state is in some doubt; see the notes after the results.", "values": {"band_gap_eV": 0.0}, "structure": {"cell": {"a": 8.542, "c": 20.905}, "sites": [["La", "3a", 0, 0, 0], ["La", "3b", 0, 0, 0.5], ["La", "9d", 0.5, 0, 0.5], ["Y", "9e", 0.5, 0, 0], ["As", "6c", 0, 0, 0.2543], ["As", "18h", 0.1636, 0.8364, 0.5864]], "relaxed_in": "r²SCAN+rVV10", "starting_structure": "a calculated one from the Alexandria database"}, "ground_state": {"method": "r²SCAN+rVV10", "program": "dft", "energy_above_hull_meV_per_atom": 18, "band_gap_eV": 0.0, "magnetic_order": "none"}, "notes_on_the_results": {"notes": ["The valence and conduction bands overlap, by at least 0.06 eV.", "The remaining notes are on the crystal's structure and ground state.", "The ground state's bands, in r²SCAN+rVV10, touch or overlap only slightly, and that functional can close a real gap."]}, "run_times": {"this_property": ["HSE06 single point with band energies (16 atoms, 50 k-points, bands at 4 k-points): 79 s on 16 vCPUs (AMD EPYC)."]}}